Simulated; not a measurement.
{"series": "Ions by the loss of NHMe from MCl3(NHMe), in the gas", "what_changes": "the central atom, M", "about": "These values are gathered from the members' own records, and the series may have further members that aren't given here. A pair of members is compared in the methods that have both. The methods disagree on it if two put it in opposite orders, each by more than any stated margin, and it's otherwise too close to tell if one is within that margin. Signs are counted likewise. A percentage is null where the mean size is within the margin. Agreement between methods doesn't show that they're right.", "quantities": [{"quantity": "the threshold at 0 K of dissociative attachment, with the electron on what is lost, in eV", "methods_and_checks": ["A threshold is the least energy that an electron has to bring for the parts at rest, with no barrier or resonance calculated, and a negative one means that the step gives out energy. Single points in PySCF, in a triple-zeta basis with diffuse functions (quadruple zeta for CCSD(T)), on ωB97X-D3(BJ) structures, with a shared spin–orbit shift and, unless the value is vertical, zero-point energy. A member may never have been made. Each ion has the lowest form that any start reached. Other isomers weren't searched for, and may lie lower. Thresholds of attachment aren't checked against measurements."], "members": [{"member": "e⁻ + TiCl3(NHMe) → TiCl3 + NHMe⁻", "note": "ωB97M-V is 0.40 eV from CCSD(T) for this value, so the main value is unsure.", "ωB97M-V": 2.67, "PBE0-D3(BJ)": 2.87, "r²SCAN-D4": 3.09, "B2GP-PLYP-D3(BJ)": 3.1, "CCSD(T)": 3.06}, {"member": "e⁻ + ZrCl3(NHMe) → ZrCl3 + NHMe⁻", "ωB97M-V": 3.62, "PBE0-D3(BJ)": 3.67, "r²SCAN-D4": 3.63, "B2GP-PLYP-D3(BJ)": 3.77, "CCSD(T)": 3.67}, {"member": "e⁻ + HfCl3(NHMe) → HfCl3 + NHMe⁻", "ωB97M-V": 4.03, "PBE0-D3(BJ)": 4.03, "r²SCAN-D4": 3.98, "B2GP-PLYP-D3(BJ)": 4.13, "CCSD(T)": 4.0}, {"member": "e⁻ + VCl3(NHMe) → VCl3 + NHMe⁻", "note": "ωB97M-V is 0.45 eV from CCSD(T) for this value, so the main value is unsure. CCSD(T) is unsure, since its triples move it by 0.63 eV for this value. Its own record has more doubts.", "ωB97M-V": 2.28, "PBE0-D3(BJ)": 2.5, "r²SCAN-D4": 2.8, "B2GP-PLYP-D3(BJ)": 2.13, "CCSD(T)": 2.73}, {"member": "e⁻ + SiCl3(NHMe) → SiCl3 + NHMe⁻", "ωB97M-V": 4.11, "PBE0-D3(BJ)": 3.95, "r²SCAN-D4": 3.83, "B2GP-PLYP-D3(BJ)": 4.05, "CCSD(T)": 4.07}, {"member": "e⁻ + GeCl3(NHMe) → GeCl3 + NHMe⁻", "ωB97M-V": 2.9, "PBE0-D3(BJ)": 2.88, "r²SCAN-D4": 2.75, "B2GP-PLYP-D3(BJ)": 2.99, "CCSD(T)": 3.02}, {"member": "e⁻ + SnCl3(NHMe) → SnCl3 + NHMe⁻", "ωB97M-V": 2.34, "PBE0-D3(BJ)": 2.3, "r²SCAN-D4": 2.19, "B2GP-PLYP-D3(BJ)": 2.38, "CCSD(T)": 2.42}], "agreement": {"margin": 0.05, "all methods": {"on_each_member's_sign": {"agree": 7, "disagree": 0}, "on_each_pair's_order": {"agree": 17, "disagree": 3, "too_close_to_tell": 1}}, "PBE0-D3(BJ) against ωB97M-V": {"on_each_member's_sign": {"agree": 7, "disagree": 0}, "on_each_pair's_order": {"agree": 18, "disagree": 2, "too_close_to_tell": 1}, "mean_difference": 0.0357, "mean_absolute_difference_as_percent_of_the_mean_size": 3.1, "mean_absolute_difference_in_changes_between_members_as_percent_of_their_mean_size": 17.2}, "r²SCAN-D4 against ωB97M-V": {"on_each_member's_sign": {"agree": 7, "disagree": 0}, "on_each_pair's_order": {"agree": 17, "disagree": 3, "too_close_to_tell": 1}, "mean_difference": 0.0457, "mean_absolute_difference_as_percent_of_the_mean_size": 7.2, "mean_absolute_difference_in_changes_between_members_as_percent_of_their_mean_size": 37.7}, "B2GP-PLYP-D3(BJ) against ωB97M-V": {"on_each_member's_sign": {"agree": 7, "disagree": 0}, "on_each_pair's_order": {"agree": 19, "disagree": 2}, "mean_difference": 0.0857, "mean_absolute_difference_as_percent_of_the_mean_size": 4.6, "mean_absolute_difference_in_changes_between_members_as_percent_of_their_mean_size": 22.6}, "CCSD(T) against ωB97M-V": {"on_each_member's_sign": {"agree": 7, "disagree": 0}, "on_each_pair's_order": {"agree": 19, "disagree": 1, "too_close_to_tell": 1}, "mean_difference": 0.146, "mean_absolute_difference_as_percent_of_the_mean_size": 5.3, "mean_absolute_difference_in_changes_between_members_as_percent_of_their_mean_size": 24.2}}}, {"quantity": "the threshold at 0 K of dissociative ionisation, in eV", "methods_and_checks": ["A threshold is the least energy that an electron has to bring for the parts at rest, with no barrier or resonance calculated, and a negative one means that the step gives out energy. Single points in PySCF, in a triple-zeta basis with diffuse functions (quadruple zeta for CCSD(T)), on ωB97X-D3(BJ) structures, with a shared spin–orbit shift and, unless the value is vertical, zero-point energy. A member may never have been made. Each ion has the lowest form that any start reached. Other isomers weren't searched for, and may lie lower. The check that follows covers only the members that are marked as within it. On 16 measured thresholds of dissociative ionisation (of halomethanes, three hydrides and three carbonyls), ωB97M-V is off by a mean of 0.25 eV (2.1%), which passes the limit of 3% that was set beforehand, as do its trends."], "members": [{"member": "e⁻ + TiCl3(NHMe) → TiCl3⁺ + NHMe + 2 e⁻", "ωB97M-V": 12.23, "PBE0-D3(BJ)": 12.11, "r²SCAN-D4": 12.01, "B2GP-PLYP-D3(BJ)": 12.22, "CCSD(T)": 12.35}, {"member": "e⁻ + ZrCl3(NHMe) → ZrCl3⁺ + NHMe + 2 e⁻", "ωB97M-V": 11.89, "PBE0-D3(BJ)": 11.75, "r²SCAN-D4": 11.65, "B2GP-PLYP-D3(BJ)": 11.95, "CCSD(T)": 11.99}, {"member": "e⁻ + HfCl3(NHMe) → HfCl3⁺ + NHMe + 2 e⁻", "ωB97M-V": 12.2, "PBE0-D3(BJ)": 12.05, "r²SCAN-D4": 12.01, "B2GP-PLYP-D3(BJ)": 12.24, "CCSD(T)": 12.24}, {"member": "e⁻ + SiCl3(NHMe) → SiCl3⁺ + NHMe + 2 e⁻", "ωB97M-V": 12.25, "PBE0-D3(BJ)": 12.18, "r²SCAN-D4": 12.06, "B2GP-PLYP-D3(BJ)": 12.25, "CCSD(T)": 12.33}, {"member": "e⁻ + GeCl3(NHMe) → GeCl3⁺ + NHMe + 2 e⁻", "ωB97M-V": 11.77, "PBE0-D3(BJ)": 11.68, "r²SCAN-D4": 11.6, "B2GP-PLYP-D3(BJ)": 11.82, "CCSD(T)": 11.89}, {"member": "e⁻ + SnCl3(NHMe) → SnCl3⁺ + NHMe + 2 e⁻", "ωB97M-V": 11.4, "PBE0-D3(BJ)": 11.27, "r²SCAN-D4": 11.22, "B2GP-PLYP-D3(BJ)": 11.42, "CCSD(T)": 11.5}], "agreement": {"margin": 0.05, "all methods": {"on_each_member's_sign": {"agree": 6, "disagree": 0}, "on_each_pair's_order": {"agree": 11, "disagree": 0, "too_close_to_tell": 4}}, "PBE0-D3(BJ) against ωB97M-V": {"on_each_member's_sign": {"agree": 6, "disagree": 0}, "on_each_pair's_order": {"agree": 12, "disagree": 0, "too_close_to_tell": 3}, "mean_difference": -0.117, "mean_absolute_difference_as_percent_of_the_mean_size": 1.0, "mean_absolute_difference_in_changes_between_members_as_percent_of_their_mean_size": 9.4}, "r²SCAN-D4 against ωB97M-V": {"on_each_member's_sign": {"agree": 6, "disagree": 0}, "on_each_pair's_order": {"agree": 11, "disagree": 0, "too_close_to_tell": 4}, "mean_difference": -0.198, "mean_absolute_difference_as_percent_of_the_mean_size": 1.7, "mean_absolute_difference_in_changes_between_members_as_percent_of_their_mean_size": 7.9}, "B2GP-PLYP-D3(BJ) against ωB97M-V": {"on_each_member's_sign": {"agree": 6, "disagree": 0}, "on_each_pair's_order": {"agree": 12, "disagree": 0, "too_close_to_tell": 3}, "mean_difference": 0.0267, "mean_absolute_difference_as_percent_of_the_mean_size": 0.3, "mean_absolute_difference_in_changes_between_members_as_percent_of_their_mean_size": 8.8}, "CCSD(T) against ωB97M-V": {"on_each_member's_sign": {"agree": 6, "disagree": 0}, "on_each_pair's_order": {"agree": 12, "disagree": 0, "too_close_to_tell": 3}, "mean_difference": 0.0933, "mean_absolute_difference_as_percent_of_the_mean_size": 0.8, "mean_absolute_difference_in_changes_between_members_as_percent_of_their_mean_size": 8.8}}}, {"quantity": "the threshold at 0 K of dissociative attachment, with the electron on what remains, in eV", "methods_and_checks": ["A threshold is the least energy that an electron has to bring for the parts at rest, with no barrier or resonance calculated, and a negative one means that the step gives out energy. Single points in PySCF, in a triple-zeta basis with diffuse functions (quadruple zeta for CCSD(T)), on ωB97X-D3(BJ) structures, with a shared spin–orbit shift and, unless the value is vertical, zero-point energy. A member may never have been made. Each ion has the lowest form that any start reached. Other isomers weren't searched for, and may lie lower. Thresholds of attachment aren't checked against measurements."], "members": [{"member": "e⁻ + TiCl3(NHMe) → TiCl3⁻ + NHMe", "note": "ωB97M-V is 0.67 eV from CCSD(T) for this value, so the main value is unsure. CCSD(T) is unsure, since its triples move it by 0.95 eV for this value.", "ωB97M-V": 0.87, "PBE0-D3(BJ)": 1.1, "r²SCAN-D4": 1.5, "B2GP-PLYP-D3(BJ)": 1.46, "CCSD(T)": 1.54}, {"member": "e⁻ + ZrCl3(NHMe) → ZrCl3⁻ + NHMe", "note": "The methods disagree on the spin of ZrCl3⁻: the triplet is lower in PBE0-D3(BJ), by up to 0.02 eV. The relaxed ZrCl3⁻ is taken as the singlet in every method. In the reference determinant of B2GP-PLYP-D3(BJ), ZrCl3⁻ is a mixture of spins (⟨S²⟩ is 0.62, against 0.00 for a pure singlet), which makes B2GP-PLYP-D3(BJ) less sure.", "ωB97M-V": 2.59, "PBE0-D3(BJ)": 2.65, "r²SCAN-D4": 2.59, "B2GP-PLYP-D3(BJ)": 2.83, "CCSD(T)": 2.66}, {"member": "e⁻ + HfCl3(NHMe) → HfCl3⁻ + NHMe", "ωB97M-V": 3.08, "PBE0-D3(BJ)": 3.1, "r²SCAN-D4": 3.13, "B2GP-PLYP-D3(BJ)": 3.16, "CCSD(T)": 2.99}, {"member": "e⁻ + SiCl3(NHMe) → SiCl3⁻ + NHMe", "ωB97M-V": 1.47, "PBE0-D3(BJ)": 1.43, "r²SCAN-D4": 1.39, "B2GP-PLYP-D3(BJ)": 1.57, "CCSD(T)": 1.59}, {"member": "e⁻ + GeCl3(NHMe) → GeCl3⁻ + NHMe", "ωB97M-V": -0.59, "PBE0-D3(BJ)": -0.59, "r²SCAN-D4": -0.71, "B2GP-PLYP-D3(BJ)": -0.45, "CCSD(T)": -0.39}, {"member": "e⁻ + SnCl3(NHMe) → SnCl3⁻ + NHMe", "ωB97M-V": -1.36, "PBE0-D3(BJ)": -1.41, "r²SCAN-D4": -1.54, "B2GP-PLYP-D3(BJ)": -1.39, "CCSD(T)": -1.27}], "agreement": {"margin": 0.05, "all methods": {"on_each_member's_sign": {"agree": 6, "disagree": 0}, "on_each_pair's_order": {"agree": 14, "disagree": 1}}, "PBE0-D3(BJ) against ωB97M-V": {"on_each_member's_sign": {"agree": 6, "disagree": 0}, "on_each_pair's_order": {"agree": 15, "disagree": 0}, "mean_difference": 0.0367, "mean_absolute_difference_as_percent_of_the_mean_size": 4.0, "mean_absolute_difference_in_changes_between_members_as_percent_of_their_mean_size": 5.3}, "r²SCAN-D4 against ωB97M-V": {"on_each_member's_sign": {"agree": 6, "disagree": 0}, "on_each_pair's_order": {"agree": 14, "disagree": 1}, "mean_difference": 0.05, "mean_absolute_difference_as_percent_of_the_mean_size": 10.6, "mean_absolute_difference_in_changes_between_members_as_percent_of_their_mean_size": 14.3}, "B2GP-PLYP-D3(BJ) against ωB97M-V": {"on_each_member's_sign": {"agree": 6, "disagree": 0}, "on_each_pair's_order": {"agree": 15, "disagree": 0}, "mean_difference": 0.187, "mean_absolute_difference_as_percent_of_the_mean_size": 11.8, "mean_absolute_difference_in_changes_between_members_as_percent_of_their_mean_size": 11.2}, "CCSD(T) against ωB97M-V": {"on_each_member's_sign": {"agree": 6, "disagree": 0}, "on_each_pair's_order": {"agree": 14, "disagree": 0, "too_close_to_tell": 1}, "mean_difference": 0.177, "mean_absolute_difference_as_percent_of_the_mean_size": 12.4, "mean_absolute_difference_in_changes_between_members_as_percent_of_their_mean_size": 13.0}}}]}